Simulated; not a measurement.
{"material": "amorphous Ge₃₄Sb₃₄Se₃₂", "family": "selector and phase-change alloys", "design": {"base": "Se", "second": "Ge", "second_percent": 34, "third": "Sb", "third_percent": 34, "fourth": null, "fourth_percent": 0}, "nominal_atomic_percent": {"Ge": 34.0, "Sb": 34.0, "Se": 32.0}, "method": "A learned potential (a NEP) cooled 6 melts of about 100 atoms (starting temperature 1200 K) at 0.7 K/ps, under 0.3 GPa, and another, PET-MAD, annealed them. r²SCAN+rVV10 then relaxed each glass's atoms and volume at 0 K. The melts were cooled under a load, which was chosen to bring six trial glasses near their measured densities. So fast a quench leaves more disorder than a real glass has, and the composition may really crystallise or unmix. The cells were relaxed in r²SCAN+rVV10 at one k-point, without spin, first by VASP and then more tightly by our DFT code, which moved a cell's atoms by up to 0.92 Å. The density, the neighbours, the spectrum and HSE06's levels are our DFT code's, of the cells as it left them. The moduli, the formation energy and any dielectric constant are VASP's, of the cells as VASP had left them. A cell counts as relaxed if no force is over 0.15 eV/Å. A learned potential proposes how the ions follow a strain or a field, and directions in which it slides are pinned. That can leave one cell's modulus a fifth too high. The moduli are Voigt's averages, an upper bound. Neighbours are counted within 0.4 Å of the sum of their covalent radii but not across four-membered rings, and their means are over the atoms. The mean bond length averages each kind of bond's median. The formation energy is from the elements' crystals and molecules, whose runs had their own cutoff and k-meshes, with no correction. The electrons' responses are plain r²SCAN's. The spectrum is our DFT code's, of independent electrons on a 2×2×2 mesh, with the empty bands raised by HSE06's shift. Tauc's line is fitted where α is 100,000 to 400,000 per cm. The index is at 1550 nm, from that spectrum alone. The index leaves out the defects' absorption, below the Tauc gap or under 0.25 eV in r²SCAN. A nearly gapless cell's index can be a fifth from the others'. In plain r²SCAN the mean gap of the cells is 0.50 eV at Γ, but 0.22 eV on the spectrum's mesh, so a gap at Γ can overstate a cell's band gap.", "check_against_measurements": {"summary": "Against measurements on chalcogenide films and glasses, this method's mean error, and its root-mean-square error in a change, were: density 3% low and 4% (32 cases, and 1 with no value); Young's modulus 14% low and 20% (32 cases); index 7% high and 11% (18 cases); dielectric constant κ 4% high and 24% (8 cases, and 2 with no value); Tauc gap 22% low and 29% (27 cases). Over amorphous materials of all sorts, they were 1% high and 2% for 50 bond lengths, and 1% high and 13% for 53 coordination numbers. Between like materials the Tauc gap did no better than predicting no change. There were too few cases to judge dielectric constant κ. No formation energy or thermal conductivity was compared. The check didn't have our DFT code's relaxation, spectra and levels, so the errors with those are untested.", "properties": {"density": {"bar": "met", "least_change_taken_as_resolved": "10%"}, "Young's modulus": {"bar": "missed, with an error in a change of 20%, against a bar of 13% and 44% for predicting no change", "least_change_taken_as_resolved": "22%"}, "refractive index": {"bar": "missed, with an error in a change of 11%, against a bar of 3.5% and 22% for predicting no change", "least_change_taken_as_resolved": "13%"}, "mean bond length": {"bar": "missed, with an error in a change of 2.7% among films, against a bar of 2% and 22% for predicting no change", "least_change_taken_as_resolved": "4%"}, "mean coordination number": {"bar": "missed, with an error in a change of 13% (15% among films), against a bar of 10% and 69% for predicting no change", "least_change_taken_as_resolved": "17%"}}, "failed": {"Tauc gap, between like materials": "an error in a change of 29%, against a bar of 9% and 24% for predicting no change"}}, "density_g_per_cm3": {"mean": 5.393, "standard_error": 0.016, "cells": 6}, "youngs_modulus_gpa": null, "refractive_index": {"mean": 4.637, "standard_error": 0.077, "cells": 6}, "tauc_gap_ev": {"mean": 0.491, "standard_error": 0.033, "cells": 6}, "mean_coordination": {"mean": 3.077, "standard_error": 0.014, "cells": 6}, "mean_bond_length_angstrom": {"mean": 2.614, "standard_error": 0.005, "cells": 6}, "formation_energy_ev_per_atom": {"mean": -0.019, "standard_error": 0.003, "cells": 6}, "reuss_lower_bound_on_youngs_modulus_gpa": null, "neighbours": {"Ge": {"Ge": {"number": 1.088, "median_distance_angstrom": 2.487}, "Sb": {"number": 1.152, "median_distance_angstrom": 2.7}, "Se": {"number": 1.539, "median_distance_angstrom": 2.44}}, "Sb": {"Ge": {"number": 1.152, "median_distance_angstrom": 2.7}, "Sb": {"number": 1.451, "median_distance_angstrom": 2.906}, "Se": {"number": 0.564, "median_distance_angstrom": 2.661}}, "Se": {"Ge": {"number": 1.635, "median_distance_angstrom": 2.44}, "Sb": {"number": 0.599, "median_distance_angstrom": 2.661}}}, "spectrum": {"note": "Near and below the gap it includes the defect states that so fast a quench leaves. There one cell's transition can dominate, and so coarse a mesh can exaggerate it. Points that those lowest transitions dominate are left out.", "photon_energy_ev": [1.0, 1.5, 2.0, 2.5, 3.0, 3.5], "epsilon_2": [7.628, 11.795, 14.676, 16.268, 16.858, 16.119]}, "each_cells_hse06_gap_between_levels_at_gamma_ev": [0.692, 0.925, 0.443, 0.773, 0.749, 0.655], "hse06_shift_of_the_spectrum_ev": 0.257, "each_cells_refractive_index": [4.617, 4.662, 4.544, 4.876, 4.789, 4.339], "notes_on_the_results": {"why_null": "Values of youngs_modulus_gpa and reuss_lower_bound_on_youngs_modulus_gpa that aren't known to be sound are left out.", "remarks": ["Cell 1 gave no response to a field. As VASP had left it, its gap in r²SCAN is under 0.25 eV, which is too narrow for a finite field.", "Cell 2 gave no response to a field. As VASP had left it, its gap in r²SCAN is under 0.25 eV, which is too narrow for a finite field.", "Cell 3 gave no response to a field. As VASP had left it, its gap in r²SCAN is under 0.25 eV, which is too narrow for a finite field.", "HSE06's highest filled and lowest empty levels at Γ may be a defect's.", "HSE06's shift is how much further apart it puts the six levels on each side of the gap, on average, than r²SCAN does.", "Tauc's line is fitted to the cells' mean r²SCAN spectrum of independent electrons, raised by HSE06's shift, where α is 100,000 to 400,000 cm⁻¹.", "The cells that have a spectrum have a mean density of 5.393 g/cm³.", "These cells' mean spectrum absorbs at the index's wavelength (α is about 50,000 cm⁻¹), so that figure is the real part."]}, "run_times": ["melt and quench on a learned NEP in LAMMPS, and an anneal on PET-MAD-S 1.6, 6 runs (100 atoms): 986 to 1,336 s each on 4 vCPUs (AMD EPYC).", "r²SCAN+rVV10 relaxation in our DFT code, 6 runs (100 atoms): 71 to 328 s each on 8 vCPUs (AMD EPYC).", "r²SCAN optical spectrum and HSE06 levels in our DFT code, 6 runs (100 atoms): 129 to 268 s each on 16 vCPUs (AMD EPYC, Intel Xeon)."]}